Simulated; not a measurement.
{"formula": "Sc4TiIn3", "space_group": "I4/mmm", "property": "altermagnetism and spin splitting", "method": {"name": "r²SCAN", "program": "dft", "known_error": "Its classing of a given order agreed with a second analysis for all 137 antiferromagnets in our tests, so it is as sure as the calculated order and structure."}, "notes": ["These values belong to the calculated collinear order, which may well not be the real one, and another order would have others.", "The remaining notes are on the crystal's structure and ground state.", "r²SCAN can give a metal moments that are too large, or that the real one lacks, and can choose the wrong order."], "caution": "The crystal's structure or ground state is in some doubt; see the notes after the results.", "values": {"is_altermagnet": false, "largest_spin_moment_within_a_sphere_μB": 1.89}, "structure": {"cell": {"a": 4.95, "c": 14.412}, "sites": [["Sc", "8g", 0, 0.5, 0.1247], ["Ti", "2a", 0, 0, 0], ["In", "2b", 0, 0, 0.5], ["In", "4e", 0, 0, 0.2438]], "relaxed_in": "r²SCAN", "starting_structure": "a calculated one from the Alexandria database"}, "ground_state": {"method": "r²SCAN", "program": "dft", "energy_above_hull_meV_per_atom": 6, "magnetic_order": "antiferromagnetic", "kind_of_order_is_decided_in_this_method": false}, "notes_on_the_results": {"notes": ["In the calculated order, spins are parallel out to 7.00 Å, and opposed in all of the Ti–Ti pairs at 8.01 Å and in none at 9.90 Å. The real crystal's pattern can be another.", "It isn't an altermagnet, since a translation takes one spin's atoms to the other's, which makes the two spins' bands the same at every k-point. None of the orders that were searched is one.", "The remaining notes are on the crystal's structure and ground state.", "The magnetic order is undecided, since the lowest states are too close to rank with confidence."]}}